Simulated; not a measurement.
{"property": "binding of a point defect to a dislocation", "host": "Ge", "host_structure": "diamond-cubic", "dislocation": "Lomer edge dislocation", "burgers_vector": "1/2⟨110⟩, 4.02 Å long", "line": "⟨110⟩", "glide_plane": "{001}", "form": "5/7 ring (rings as seen along the line)", "defect": "interstitial Li", "series": ["Interstitials at the Lomer edge dislocation in Ge, by defect", "Interstitial Li at the dislocations of Ge, by dislocation", "Interstitial Li at the Lomer edge dislocation in diamond-cubic elements, by host"], "definition": "The defect's energy in the perfect crystal less that at its best place found at the core, each over the same cell without it, so that a positive value means attraction. The defect is defined by the atoms added and removed, and may take any shape. The main value has the Fermi level 12% of the way up each method's own gap, which is about as near to the middle as the clean cores stay neutral in HSE06, and on each side the charge that HSE06 makes stable there, among those found. The cores' own bands keep their filling.", "cell": "A periodic cell of 560 atoms, 16.1 Å long along the line, has two straight dislocations of opposite sign. Each lies 20 Å from the nearest other, and the cell was strained to cancel its mean stress, except along the line. One dislocation takes the defect.", "method": "Plane-wave PAW DFT in our DFT code, at 0 K, with no vibrations or spin–orbit coupling. Every run has a cutoff of 330 eV (the middle of its fade, and below the program's default for many elements), with our DFT code's larger frozen core for Ge, and Gaussian smearing of 0.01 eV. r²SCAN relaxed the structures, at its own lattice. The values in HSE06 and a dielectric-dependent r²SCAN hybrid (5.6% exact exchange, which is 1/ε∞ in r²SCAN) are single points on those. Each supercell's energy follows our DFT code's search for lower electronic states, magnetic ones included. The reference is a perfect supercell of 576 atoms with the same length along the line. Forces are under 0.02 eV/Å, at the k-point (¼, ¼, ¼). Charged cells have Kumagai and Oba's correction, with r²SCAN's static permittivity (a mean of 17.7), and the two cells are aligned by the potential at the atoms farthest from the cores. A charge counts only where our own test finds its carriers bound to the defect, and not spread through the cell or along a core. A carrier that only a hybrid's own relaxation would trap is missed.", "search": "At the core the learned potential PET-MAD made 96 relaxations, from unlike hollows and other places and from random leaps. At each charge of the main search another learned potential relaxed 76 starts. In 40 more in all, the interstitial had changed places with a near atom. DFT relaxed 12 structures: the lowest of those, and at other charges its own lowest, and some for their likeness to the crystal's best. The perfect crystal was searched likewise, with 4 in DFT.", "known_errors": "This kind of calculation missed its small check against measurements. In Si, r²SCAN binds neutral O 44% and neutral B 90% more strongly than measured, and neutral Au 53% more weakly, though measurements average over sites. A weaker check of sites, mostly against images of nitride alloys, passed with 9 of 10: in eight cases in GaN, AlN and diamond (four from one experiment) r²SCAN puts the solute on the observed side of the core, as its size alone would, and in GaN it picks the dislocation that gathers more Al, but not the one that gathers more Mg. Binding energies in other hosts, and the charge levels, are unchecked. In 15 repeats, a cell with 1.8 times the atoms changed r²SCAN's binding by 0.025 eV (3%) on average, and by up to 0.08 eV (20%) for a charged dopant in GaAs. In 5, a longer line changed it by 0.016 eV (1%) on average. In 29 random cases, two searches from different seeds, one twice as wide and neither with exchanges of atoms, gave main values within 0.05 eV in 25. For a vacancy and an interstitial in SiC they differed by 0.6 and 0.7 eV (19 and 66%). In 6 cases the energy at some charge differed by over 0.1 eV, so the other charges and the levels are less sure. On 67 bindings in 14 semiconductors, r²SCAN in VASP differed by 0.024 eV (2%) on average, and at most by 0.18 eV (43%), for Cu in InP. That leaves out five in which VASP ended in another spin state, and those in which it gave no value. In 58 tests of r²SCAN, PBEsol and RPBE on small cells, these settings gave forces within 0.5% of those at 600 eV with the default cores.", "doubts": ["Some of these results are doubtful; see the notes after them."], "charge": {"at_the_core": 1, "in_the_perfect_crystal": 1}, "binding_energy_eV": {"r²SCAN": 0.35, "HSE06": 0.29, "dielectric-dependent r²SCAN hybrid": 0.34}, "agreement": "All find attraction. They span 0.06 eV, or 18% of their mean size.", "by_charge": {"+3": {"r²SCAN at the core": "leaves holes in a band", "r²SCAN in the perfect crystal": "leaves holes in a band"}, "+1": {"r²SCAN at the core": "11 Ge at 2.86–3.57 Å, 0.0 μB", "r²SCAN in the perfect crystal": "10 Ge at 2.54–2.87 Å, 0.0 μB", "binding_eV": {"r²SCAN": 0.35, "HSE06": 0.29}}, "0": {"r²SCAN at the core": "leaves electrons in a band", "r²SCAN in the perfect crystal": "leaves electrons in a band"}, "−1": {"r²SCAN at the core": "leaves electrons in a band", "r²SCAN in the perfect crystal": "not calculated"}}, "charge_levels": {"about": "Transitions between the charges that count, in eV above the perfect crystal's valence edge, so with no shallow, hydrogen-like ones. HSE06 has only the charges that r²SCAN makes stable in or near its gap, at the core or in the crystal. The core's are given only within the window in which the clean core stays neutral, as judged by the clean array's bands and by opening a bond to trap two carriers.", "HSE06": {"crystal's_gap": 0.77, "in_the_perfect_crystal": "none found", "window": [0.05, 0.14], "at_the_core": "none found", "binding_eV_with_the_Fermi_level_at_the_window's_ends": [0.29, 0.29]}}, "by_place": {"about": "r²SCAN's binding at each unlike place that it relaxed, with the charge +1 there and in the perfect crystal. ", "columns": ["x from the core's middle (Å)", "y", "the clean site's volume (% over the crystal's)", "nearest atoms", "binding (eV)"], "rows": [[0.0, -0.9, 10.2, "11 Ge at 2.86–3.57 Å", 0.35], [0.0, 0.0, 9.0, "13 Ge at 2.92–3.47 Å", 0.33], [1.9, 4.3, -5.7, "10 Ge at 2.49–2.84 Å", 0.1], [-4.7, -1.7, 4.6, "10 Ge at 2.55–3.14 Å", 0.06], [-5.7, 4.0, -1.5, "10 Ge at 2.53–3.00 Å", 0.04], [0.0, 7.1, -7.7, "10 Ge at 2.49–2.84 Å", -0.03]]}, "structures_in_r²SCAN": {"about": "Of the main states. Atoms are given in Å from the guest, with z along the line, and at the core y normal to {001}. The crystal's nearest neighbours are 2.46 Å apart. An interstitial's clean site is the six nearest atoms of the clean cell. A Löwdin charge depends on its basis, and suits only a comparison of the two places.", "clean_core": {"period_ang": 4.02, "in_8.03_ang_of_line": {"rings_of_3_4_5_or_7_atoms": {"5": 4, "7": 4}, "atoms_without_their_four_usual_neighbours": {}}, "shortest_and_longest_bonds_ang": {"Ge–Ge": [2.37, 2.69]}, "least_and_greatest_bond_angle_deg": [97, 129]}, "at_the_core": {"ang_from_the_core's_middle": 0.9, "side": "away from the extra half-plane (stretched)", "clean_site's_Voronoi_volume_percent_over_the_crystal's": 10.2, "electron's_potential_energy_at_the_clean_site_over_the_far_atoms'_eV": -0.08, "nearest_atoms": "11 Ge at 2.86–3.57 Å", "host_atoms_that_moved_over_0.3_bonds": 0, "Lowdin_charge_e": 0.75, "moment_added_to_the_cell_muB": 0.0, "charge_correction_eV": 0.04, "atoms": ["Li 0.00 0.00 0.00", "Ge -1.26 2.56 -0.01", "Ge 1.28 2.56 -0.01", "Ge 0.01 -2.04 2.01", "Ge 0.01 -2.05 -2.03", "Ge -2.83 0.69 -0.01", "Ge 2.85 0.69 -0.01", "Ge -2.40 -0.74 2.01", "Ge -2.40 -0.74 -2.02", "Ge 2.41 -0.74 2.00", "Ge 2.41 -0.74 -2.03", "Ge 0.01 -3.57 -0.01"]}, "in_the_perfect_crystal": {"nearest_atoms": "10 Ge at 2.54–2.87 Å", "host_atoms_that_moved_over_0.3_bonds": 0, "Lowdin_charge_e": 0.75, "moment_added_to_the_cell_muB": 0.0, "charge_correction_eV": 0.05, "atoms": ["Li 0.00 0.00 0.00", "Ge 1.20 -0.85 -2.07", "Ge -2.40 -0.85 0.00", "Ge 1.20 -0.85 2.08", "Ge 0.00 2.55 0.00", "Ge -1.17 -1.65 -2.02", "Ge 1.17 1.66 -2.02", "Ge 2.34 -1.65 0.00", "Ge -2.34 1.66 0.00", "Ge -1.17 -1.65 2.03", "Ge 1.17 1.66 2.03"]}}, "notes_on_the_results": {"doubts": ["In r²SCAN the clean cell would itself take up charge at that Fermi level, so the neutral line isn't the true reference there.", "Our DFT code warned of gap_may_close in HSE06 and the dielectric-dependent r²SCAN hybrid.", "So whatever happens over about 5 Å from a core may owe more to the cell than to a lone dislocation."]}, "run_times": ["r²SCAN relaxation of the host alone in the dipole's cell, with a search for lower electronic states, in our DFT code (560 atoms): 370 s on 32 vCPUs (AMD EPYC).", "a search of a defect's sites and shapes, with the learned potential PET-MAD, 2 runs (560 to 576 atoms): 204 to 360 s each on 16 vCPUs (AMD EPYC).", "r²SCAN relaxation of the defect in the dipole's cell, with a search for lower electronic states, in our DFT code, 12 runs (561 atoms): 27 to 65 s each on one H100.", "relaxations with a learned potential, and not DFT, 10 runs (561 to 577 atoms): 7 to 12 s each on one shared H100.", "HSE06 single point of the defect in the dipole's cell, with a search for lower electronic states, in our DFT code, 2 runs (561 atoms): 47 to 51 s each on one H100.", "HSE06 single point of the host alone in the dipole's cell, with a search for lower electronic states, in our DFT code (560 atoms): 45 s on one H200.", "r²SCAN relaxation of carriers that the clean core traps, in the dipole's cell, with a search for lower electronic states, in our DFT code, 2 runs (560 atoms): 383 to 656 s each on 32 vCPUs (AMD EPYC).", "dielectric-dependent r²SCAN hybrid single point of the defect in the dipole's cell, with a search for lower electronic states, in our DFT code (561 atoms): 66 s on one H100.", "dielectric-dependent r²SCAN hybrid single point of the host alone in the dipole's cell, with a search for lower electronic states, in our DFT code (560 atoms): 55 s on one H200.", "r²SCAN relaxation of the host alone in the perfect supercell, with a search for lower electronic states, in our DFT code (576 atoms): 359 s on 32 vCPUs (AMD EPYC).", "r²SCAN relaxation of the defect in the perfect supercell, with a search for lower electronic states, in our DFT code, 4 runs (577 atoms): 392 to 1,393 s each on 32 vCPUs (AMD EPYC).", "HSE06 single point of the defect in the perfect supercell, with a search for lower electronic states, in our DFT code (577 atoms): 50 s on one H100.", "HSE06 single point of the host alone in the perfect supercell, with a search for lower electronic states, in our DFT code (576 atoms): 46 s on one H200.", "dielectric-dependent r²SCAN hybrid single point of the defect in the perfect supercell, with a search for lower electronic states, in our DFT code (577 atoms): 64 s on one H100.", "dielectric-dependent r²SCAN hybrid single point of the host alone in the perfect supercell, with a search for lower electronic states, in our DFT code (576 atoms): 62 s on one H200."]}